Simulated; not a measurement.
{"film": "amorphous In–Ga–Zn oxide (In:Ga:Zn = 2:1:3)", "defect": "one added H", "method": "Plane-wave PAW DFT in VASP 6.6.1, with the potentials In_d, Ga_d_GW, Zn, O and H, at 450 eV, in a periodic amorphous cell of about 72 metal atoms, made self-consistent at the one k-point (¼, ¼, ¼). Each run begins with a rough one in PBEsol, which in a charged cell gives a BRMIX warning, as it starts from neutral atoms. Every run is a single point at a structure that r²SCAN relaxed in our DFT code, in a cell that a learned potential had quenched. A defect's structure is a minimum from a search about one site. It needn't be the lowest there, nor its charge the stable one. The cell has one defect for about 100 O, and a uniform background cancels any charge. Its O are matched to the perfect film's by the least movement, which also names any vacant site, and a distance from the defect is from the nearest of that site and its H. r²SCAN and LAK are meta-GGAs, and HSE06 is a screened hybrid. A quadrupole coupling, as NMR sees it, is C_Q = eQV_zz/h, where V_zz is the largest principal value in size of the electric field gradient at the nucleus, with the atoms at rest and no spin. η is that tensor's asymmetry, from 0 to 1, and near 1 the sign of C_Q means little. Q is 2.85783 for ²H, −25.58 for ¹⁷O, 772 for ¹¹⁵In, 107 for ⁷¹Ga and 122 for ⁶⁷Zn, in mb (Pyykkö, Mol. Phys. 116, 1328, 2018), the last good to 8%. The cores are frozen, so their polarisation is left out. The atoms described are any H, any hydroxyl's O, the nearest metal to any H on metal and, where electrons are trapped, the nearby metal or pair of metals whose spheres gain most s electrons in r²SCAN. Beside an H, those must also match the metals that hold the electrons in our DFT code. If that leaves no O or no metal, the most changed one is added, which is that within 4 Å whose 1s level the defect moves most, up or down. In, Ga and Zn count as bonded to O within 2.65, 2.35 and 2.5 Å, and to H within 2.45, 2.2 and 2.25, and H to O within 1.3.", "film's_making": "The film is modelled by 7 cubic, periodic and stoichiometric cells of 162 atoms, with no surface and no hydrogen of their own. A learned potential cooled each from a melt, at 10 K/ps from 1,900 to 700 K, at no pressure. 3 more of this film's cells were dropped for beginning to crystallise. r²SCAN relaxed the cells to zero pressure, though a cube keeps a shear stress of about 1 GPa, and aged them: it put a vacancy (neutral, and +2) or a proton at each O, or a hydride beside each metal atom, relaxed, undid that and relaxed again, and kept any form that was over 0.04 eV lower with no O–O or metal–metal bond. A wider search can still find lower ones. A sputtered or ALD film isn't made so, and its structure may differ.", "known_errors": "Against PySCF's r²SCAN with all electrons in 11 small molecules, the gradients at In, Ga and Zn were on average 10 to 12% too small with the usual potentials, and 2 to 4% with semicore ones, which free the next s and p shells. With either they were about 4% too small at O, and 3% too large at H. In four cells of amorphous InGaZnO₄, semicore potentials raised In's by 10%, Ga's by 9% and Zn's by 4%. No value here is corrected for that. In five defects' cells with the usual potentials, a cutoff of 600 eV or four k-points moved an element's in r²SCAN by under 1% on average. No larger cell was tried, and no second code has repeated a film.", "lab_check": "Against seven measured couplings of Zn, Ga and O in crystalline oxides and hydroxides, r²SCAN's median miss was 20%, which misses our bar of 15%, LAK's 20% and HSE06's 18%. r²SCAN's were 20 to 26% too small at three Ga, 43% at the one Zn, and up to 17% too large at three O. With semicore potentials, which we tried afterwards, its median miss was 18%. We found none at In or H, or in a film.", "series": "Quadrupole couplings: added H atoms in amorphous In–Ga–Zn oxide (In:Ga:Zn = 2:1:3)", "cell": {"name": "cell 4, site 84", "atoms_with_no_defect": "In24 Ga12 Zn36 O90", "side_Å": 12.63, "film's_density_g/cm³": 6.06}, "charge": "−1", "hydrogen_is": "H on metal", "atoms_within_4_Å_of_the_defect_or_described_below,_by_their_numbers_in_this_cell,_xyz_in_Å": "H 162: 0.00 0.00 0.00; Zn 45: -0.60 -1.33 0.77; Zn 53: -1.38 0.46 -0.94; O 74: 1.62 1.49 0.02; Ga 28: 0.25 2.30 0.88; Zn 41: 1.27 1.06 -1.85; O 103: -2.40 -1.03 -0.02; O 144: -1.43 2.25 0.08; O 112: -0.40 -2.69 -0.57; O 143: -0.39 0.54 -2.74; O 153: 0.45 -1.54 2.41; O 145: 2.02 -0.83 -1.95; O 150: -0.13 1.61 2.57; Ga 27: 1.24 -2.42 -1.35; Zn 46: 2.44 -1.25 1.79; O 142: 2.44 -2.57 0.13; Ga 24: -2.14 -2.69 -1.23; In 18: -0.87 -0.20 3.55; O 81: -2.90 1.08 -1.99; Zn 64: -2.51 2.19 1.71; O 135: 2.66 0.58 2.65; O 138: -2.68 0.61 2.87; In 0: 3.37 1.89 1.03", "about_this_form": ["This form came from a search for H on metal, which usually isn't the lowest at this charge: in r²SCAN a hydroxyl beside a metal–metal bond is often lower."], "nuclei": [{"nucleus": "²H of atom 162", "is": "an H on metal", "neighbours_(and_how_many_O_each_metal_has)": "Zn at 1.65 Å (3 O), Zn at 1.73 Å (4 O); nearest O at 2.20 and 2.61 Å", "C_Q_MHz": {"r²SCAN": 0.042, "LAK": 0.043, "HSE06": 0.043}, "η": {"r²SCAN": 0.81, "LAK": 0.8, "HSE06": 0.83}}, {"nucleus": "¹⁷O of atom 112", "is": "the most changed O within 4 Å", "neighbours_(and_how_many_O_each_metal_has)": "Ga at 1.84 Å (4 O), Ga at 1.86 Å (5 O), Zn at 1.92 Å (3 O)", "from_the_defect_Å": 2.78, "in_the_perfect_film": "Ga at 1.82 Å (4 O), Ga at 1.84 Å (4 O), Zn at 1.95 Å (4 O)", "moved_from_there_Å": 0.51, "in_the_perfect_film_in_r²SCAN": {"C_Q_MHz": -5.13, "η": 0.73}, "C_Q_MHz": {"r²SCAN": -4.53, "LAK": -4.31, "HSE06": -4.7}, "η": {"r²SCAN": 0.62, "LAK": 0.59, "HSE06": 0.63}}, {"nucleus": "⁶⁷Zn of atom 45", "is": "the nearest metal to an H on metal", "neighbours": "O at 1.92, 1.96 and 1.99 Å; H at 1.65 Å; nearest metal Zn at 2.59 Å", "from_the_defect_Å": 1.65, "in_the_perfect_film": "O at 1.87, 1.95, 2.00 and 2.08 Å; nearest metal Ga at 2.74 Å", "moved_from_there_Å": 0.91, "in_the_perfect_film_in_r²SCAN": {"C_Q_MHz": -26.5, "η": 0.93}, "C_Q_MHz": {"r²SCAN": 18.4, "LAK": 18.7, "HSE06": 18.9}, "η": {"r²SCAN": 0.46, "LAK": 0.42, "HSE06": 0.44}}], "other_atoms_within_4_Å": {"columns": "the atom (and its neighbours), its distance from the defect in Å, C_Q in MHz in the perfect film in r²SCAN, the same here in r²SCAN, LAK and HSE06, and η here in r²SCAN", "rows": ["Zn 53 (4 O and 1 H, was 4 O) 1.73 -27.9 -19.1 -19.9 -20.4 0.76", "O 74 (InGaZn) 2.20 4.46 6.02 5.72 6.25 0.11", "Ga 28 (4 O) 2.48 13.7 15.9 15.9 16.3 0.55", "Zn 41 (4 O) 2.48 23.4 27.0 27.5 27.0 0.34", "O 103 (InGaZn2, was InZn2) 2.61 4.13 -2.00 -1.92 -2.18 0.89", "O 144 (GaZn4) 2.67 -1.56 -1.05 -1.02 -1.11 0.45", "O 143 (InZn3) 2.81 -3.38 -3.19 -3.07 -3.24 0.40", "O 153 (InGaZn2) 2.90 -3.09 -2.81 -2.66 -3.01 0.16", "O 145 (InGaZn) 2.93 -5.77 -6.00 -5.77 -6.22 0.66", "O 150 (In2Ga, was In2GaZn) 3.03 3.88 -4.16 -3.98 4.37 0.98", "Ga 27 (4 O) 3.04 -16.7 19.6 19.6 20.4 0.88", "Zn 46 (4 O) 3.28 22.6 22.3 22.8 22.5 0.34", "O 142 (InGaZn2) 3.54 2.23 -2.30 -2.27 -2.29 0.90", "Ga 24 (5 O, was 4 O) 3.65 18.2 8.1 8.1 8.2 0.79", "In 18 (5 O) 3.66 241 203 203 216 0.81", "O 81 (InZn3) 3.68 2.31 1.87 1.78 1.99 0.53", "Zn 64 (4 O, was 5 O) 3.74 17.6 17.9 18.3 18.4 0.14", "O 135 (In2Zn2) 3.80 -2.15 -2.06 -1.99 -2.13 0.80", "O 138 (In2Zn2) 3.97 2.37 3.03 2.91 3.14 0.42", "In 0 (6 O) 3.99 -143 -196 -195 -206 0.36"]}, "run_times": ["r²SCAN ground state, with core levels and field gradients, in VASP, 2 runs (162 to 163 atoms): 672 to 779 s each on 16 vCPUs (AMD EPYC, Intel Xeon).", "LAK ground state, with core levels and field gradients, in VASP (163 atoms): 899 s on 16 vCPUs (AMD EPYC).", "HSE06 ground state, with core levels and field gradients, in VASP (163 atoms): 2,194 s on 16 vCPUs (AMD EPYC)."]}